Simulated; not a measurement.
{"formula": "KTlGeSe3", "space_group": "C2/m", "property": "Bader charges", "method": {"name": "r²SCAN+rVV10, with Bader's analysis of the density", "program": "our DFT code", "known_error": "In our tests on over 100 crystals, our DFT code's and VASP's mean charges of an element differed by 0.01 e in the median, and by about 0.3 e at most, in perchlorates, where our DFT code's match a calculation with all the electrons."}, "notes": ["Sites are numbered by element in the order of the structure's list, and are given only where an element's atoms differ by 0.05 e or more.", "A Bader charge is not an oxidation state: in a salt it's usually smaller, and in an alloy it also counts how the atoms share the space.", "Our own script averages the atoms' charges, and gives any maximum of the density on a bond between two like atoms of a non-metal or metalloid to those atoms.", "The values leave out spin–orbit coupling.", "The remaining notes are on the crystal's structure and ground state.", "The gap in r²SCAN+rVV10 is typically 20 to 30% too narrow, by our tests."], "values": {"mean_charges_e": {"K": 0.83, "Tl": 0.56, "Ge": 1.01, "Se": -0.8}, "charges_of_unlike_sites_e": {"Se1": -0.73, "Se2": -0.81, "Se3": -0.86}, "mean_basin_volumes_Å3": {"K": 22.8, "Tl": 31.5, "Ge": 15.5, "Se": 36.8}}, "structure": {"cell": {"a": 13.026, "b": 6.879, "c": 9.57, "beta": 122.76}, "sites": [["K", "4i", 0.2008, 0, 0.8309], ["Tl", "4i", 0.3956, 0, 0.6072], ["Ge", "4i", 0.117, 0, 0.1906], ["Se", "4g", 0, 0.2596, 0], ["Se", "4i", 0.1038, 0, 0.4214], ["Se", "4i", 0.3125, 0, 0.2403]], "relaxed_in": "r²SCAN+rVV10", "starting_structure": "a calculated one from the Open Quantum Materials Database"}, "ground_state": {"method": "r²SCAN+rVV10", "program": "our DFT code", "energy_above_hull_meV_per_atom": 0, "magnetic_order": "none"}, "notes_on_the_results": {"notes": ["The remaining notes are on the crystal's structure and ground state.", "The crystal's relaxation began in space group P-1 with 12 atoms in the primitive cell, and ended within 0.03 Å of the higher symmetry of space group C2/m."]}, "run_times": {"this_property": ["Our DFT code, r²SCAN+rVV10 single point with Bader charges (12 atoms, 120 k-points): 13 s on 16 vCPUs (AMD EPYC)."]}}